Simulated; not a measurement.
{"material": "amorphous SiO₂/largely crystalline HfO₂ with an oxide layer of 50% Mo and 50% Pr", "family": "dipole layers between amorphous silica and largely crystalline hafnia", "design": {"dopant": "Pr", "codopant": "Mo", "share": 50}, "added_cations_1e14_per_cm2": {"Mo": 3.63, "Pr": 3.63}, "method": "Learned potentials made this structure. NEP89 quenched the two films, and PET-MAD relaxed them, and then, with every mass set to 25 u, melted the middle of the stack at 5000 K, held it at 3200 K for 4.5 ps, cooled it to 1400 K in 9 ps and then to 100 K, and relaxed it. r²SCAN in our DFT code at 500 eV (PAW, Γ point, dipole correction) then relaxed it for up to 12 steps, towards 0.12 eV/Å. Atoms tagged 0 stayed where the potentials put them, and those tagged 2 moved as one body. The undoped stacks' and crystalline oxides' values were calculated beforehand in our DFT code, with the same PAW files. A threshold shift is the vacuum step of a blank, which is the same stack with a layer of HfO₂, less this stack's. The learned potential is poor for open 4f shells, so it melted La in place of Pr, and only the DFT relaxation tells the two apart. There Pr is trivalent, with its 4f electrons held in the core, so their levels are left out of the gap.", "check_against_measurements": "This method missed its check: for six elements, differences between mean shifts were 0.32 V off, where 0.25 was allowed and predicting no change gives 0.44. That supports a large change's direction, and not its size. The other quantities are unchecked. No measured shift was compared for Mo. No measured shift was compared for Pr.", "limits": "There is no silicon channel, gate metal or fixed charge, and the layer was put at the interface by hand. The potentials have no explicit long-range electrostatics. PET-MAD's energies favour large dipoles more than r²SCAN's do, so it probably exaggerates differences between layers. The slab's free faces can set its gap. The melt's height is fixed by an assumed volume for each oxide, which the added thickness mostly repeats.", "note": "This is one small glass. Its step scatters from glass to glass by 0.6 to 1.2 V, depending on the layer, so only the mean of many is a prediction. A state's shares are as our DFT code divides it among the atoms, and another division would give other shares.", "caution": "Some of these results are doubtful; see the notes after them.", "zero_of_the_shifts": "The blank only adds HfO₂ to HfO₂, which should shift nothing, yet its vacuum step lies 0.26 ± 0.05 V from that of the stack with no layer, for an unknown cause. So the zero of these shifts is unsure by about that much, and those from the blank were mostly more negative than the measured ones.", "threshold_shift_of_all_cells_V": {"mean": -0.447, "standard_error": 0.077, "cells": 127, "mean_from_the_stack_with_no_layer": -0.185}, "r2SCAN": {"vacuum_step_hafnia_less_silica_eV": -0.749, "slab_gap_eV": 2.433, "highest_filled_state_shares": {"Si": 0.0, "O": 0.95, "Hf": 0.05, "Pr": 0.0, "Mo": 0.0}, "lowest_empty_state_shares": {"Si": 0.0, "O": 0.38, "Hf": 0.04, "Pr": 0.01, "Mo": 0.57}, "threshold_shift_V": -0.624, "largest_force_left_eV_per_angstrom": 0.197, "dopants": {"Mo": {"effective_coordination_number": 3.9, "oxygen_bond_angstrom": 1.771, "share_of_its_oxygens_on_Si": 0.19, "share_of_its_oxygens_on_Hf": 0.19}, "Pr": {"effective_coordination_number": 6.16, "oxygen_bond_angstrom": 2.461, "share_of_its_oxygens_on_Si": 0.25, "share_of_its_oxygens_on_Hf": 0.54}}, "Si_O_Si_bridges": 41, "oxygens_on_one_Si": 14, "O_O_bonds": 0}, "structure_from_the_learned_potentials": {"cell_angstrom": [10.5, 10.5, 30.0], "elements": "Si Si Si O Si O Si O O O O Si Si Si Si O O Si O Si Si O O Si O Si O O Si O O Si O Si O Si Si O Si Si Si O O O O O O O O Si O O O O Si O O O O O O O O O O O O O O O O O O Hf Hf O O O O O O O O O Hf O O O O O O O O Hf O O O Hf O Hf O O Hf O Hf Hf Hf O O O Hf O O Hf Hf O O Hf O O Hf Hf O O O Hf Hf O O Hf Hf O Hf O O O O Hf Hf O O Hf O O Pr O O Mo O O O Mo O O O O O Pr Pr O Mo Pr O Mo O O O O O O", "tags": "10111100011101110101110110100110100001000111000001010100100100000101011121111211211122212221211122121122112222222211222211212111121121211212122111111111111111111111111111", "positions_angstrom": [[3.09, 7.319, 11.215], [4.583, 10.281, 6.138], [6.077, 7.611, 10.982], [4.362, 3.806, 13.566], [8.41, 9.676, 10.77], [5.356, 4.422, 10.602], [7.96, 3.932, 8.524], [3.571, 0.845, 5.38], [2.392, 4.998, 7.642], [1.254, 0.737, 11.312], [5.747, 7.102, 9.52], [4.658, 2.951, 10.55], [2.43, 1.911, 5.897], [1.852, 10.081, 10.304], [8.824, 4.38, 15.418], [3.081, 0.446, 9.731], [4.439, 0.126, 7.741], [1.924, 2.13, 11.838], [9.932, 1.533, 7.396], [6.838, 4.798, 11.214], [5.722, 3.01, 13.193], [6.911, 9.018, 10.884], [4.771, 2.489, 8.919], [2.462, 2.332, 17.473], [2.4, 8.801, 11.077], [3.667, 1.329, 8.542], [3.113, 6.506, 9.781], [2.744, 3.464, 5.469], [8.448, 7.494, 6.695], [2.128, 5.152, 14.826], [10.196, 0.095, 19.211], [3.612, 7.319, 6.425], [0.415, 10.046, 16.398], [7.721, 10.218, 5.956], [0.664, 5.128, 5.776], [2.115, 6.365, 8.474], [6.062, 6.389, 8.164], [5.387, 2.134, 11.797], [2.249, 4.91, 6.017], [8.604, 1.15, 8.25], [9.87, 1.815, 5.792], [2.241, 2.054, 13.414], [9.424, 8.422, 10.477], [2.223, 6.575, 12.332], [9.361, 3.34, 5.455], [0.924, 1.578, 5.328], [7.606, 2.42, 8.065], [9.434, 7.773, 7.973], [8.337, 8.736, 5.654], [10.394, 8.107, 9.199], [4.711, 6.505, 7.303], [3.064, 2.834, 10.906], [7.852, 10.403, 7.569], [6.121, 2.328, 14.617], [9.651, 4.77, 6.199], [9.295, 4.494, 7.771], [0.71, 6.704, 9.249], [6.132, 10.405, 5.611], [3.072, 6.178, 5.369], [7.976, 4.192, 10.155], [4.128, 8.732, 5.839], [7.008, 7.414, 7.389], [8.808, 6.131, 5.864], [6.715, 4.896, 8.153], [2.352, 7.602, 7.435], [2.052, 0.899, 18.113], [8.712, 0.802, 5.213], [0.823, 9.475, 9.175], [2.51, 1.845, 7.524], [8.698, 0.471, 9.779], [4.633, 7.684, 11.701], [0.732, 3.272, 11.767], [8.76, 1.684, 24.714], [5.907, 5.36, 19.521], [5.7, 8.723, 19.197], [9.542, 8.654, 21.054], [4.256, 4.676, 16.23], [8.73, 3.434, 22.759], [1.335, 2.742, 16.345], [2.467, 3.475, 18.632], [1.075, 8.67, 24.787], [6.391, 1.807, 17.374], [10.114, 5.174, 21.049], [9.611, 3.417, 14.285], [4.884, 5.172, 23.243], [8.763, 8.676, 24.723], [8.727, 10.423, 22.767], [4.665, 5.173, 21.139], [6.004, 3.425, 22.947], [3.514, 1.676, 24.726], [8.733, 6.934, 22.758], [9.912, 1.66, 21.237], [0.76, 6.928, 22.958], [0.823, 5.074, 19.091], [4.859, 1.857, 21.078], [2.227, 5.336, 20.453], [3.515, 8.667, 24.714], [7.474, 6.925, 24.34], [2.206, 1.786, 20.744], [10.14, 5.18, 23.245], [6.489, 8.733, 17.263], [8.444, 3.299, 16.58], [7.468, 3.429, 24.34], [3.481, 6.905, 22.766], [8.847, 6.787, 20.55], [3.463, 3.354, 20.588], [10.14, 8.675, 23.256], [3.474, 10.429, 22.769], [3.475, 3.416, 22.76], [3.513, 5.163, 24.72], [10.14, 1.677, 23.252], [1.073, 1.678, 24.782], [1.07, 5.178, 24.778], [7.471, 10.427, 24.348], [1.618, 0.144, 19.904], [4.132, 7.408, 16.078], [0.752, 3.427, 22.961], [2.225, 10.423, 24.357], [6.324, 8.673, 24.771], [0.753, 10.425, 22.974], [8.969, 3.396, 20.632], [6.276, 3.58, 16.413], [6.319, 5.176, 24.769], [4.555, 6.917, 19.059], [8.76, 5.184, 24.71], [2.922, 3.275, 14.82], [5.899, 1.484, 19.393], [7.824, 1.964, 19.818], [7.602, 4.943, 20.524], [2.223, 6.919, 24.35], [3.3, 7.162, 20.677], [6.551, 9.725, 14.198], [4.883, 1.677, 23.249], [0.699, 9.236, 13.683], [6.321, 1.682, 24.772], [10.163, 3.448, 18.984], [4.832, 8.47, 21.094], [4.891, 8.671, 23.247], [8.79, 0.032, 20.656], [5.999, 10.426, 22.963], [9.845, 6.489, 18.807], [2.224, 3.423, 24.348], [6.006, 6.922, 22.949], [6.956, 10.125, 19.996], [5.282, 0.05, 16.194], [8.626, 2.248, 11.85], [2.098, 6.026, 17.688], [1.508, 9.339, 15.239], [7.317, 4.919, 15.152], [1.616, 7.565, 15.556], [6.976, 6.378, 11.564], [8.278, 9.765, 14.088], [3.089, 10.109, 15.206], [3.757, 2.194, 16.444], [9.351, 5.241, 12.204], [6.924, 4.01, 12.64], [8.765, 0.531, 15.172], [7.995, 6.974, 16.963], [9.861, 1.571, 17.299], [6.628, 5.171, 17.647], [9.566, 3.509, 12.454], [0.412, 6.672, 13.599], [8.812, 8.194, 14.721], [3.084, 6.072, 16.212], [8.741, 10.101, 12.323], [7.203, 7.247, 19.465], [2.178, 8.731, 20.192], [5.111, 3.473, 19.159], [9.754, 5.649, 15.696], [4.772, 10.454, 18.591]]}, "structure_after_r2SCAN": {"cell_angstrom": [10.5, 10.5, 30.0], "elements": "Si Si Si O Si O Si O O O O Si Si Si Si O O Si O Si Si O O Si O Si O O Si O O Si O Si O Si Si O Si Si Si O O O O O O O O Si O O O O Si O O O O O O O O O O O O O O O O O O Hf Hf O O O O O O O O O Hf O O O O O O O O Hf O O O Hf O Hf O O Hf O Hf Hf Hf O O O Hf O O Hf Hf O O Hf O O Hf Hf O O O Hf Hf O O Hf Hf O Hf O O O O Hf Hf O O Hf O O Pr O O Mo O O O Mo O O O O O Pr Pr O Mo Pr O Mo O O O O O O", "tags": "10111100011101110101110110100110100001000111000001010100100100000101011121111211211122212221211122121122112222222211222211212111121121211212122111111111111111111111111111", "positions_angstrom": [[3.161, 7.289, 11.169], [4.583, 10.281, 6.138], [6.151, 7.528, 11.059], [4.808, 3.675, 13.567], [8.449, 9.637, 10.795], [5.442, 4.352, 10.682], [7.96, 3.932, 8.524], [3.571, 0.845, 5.38], [2.392, 4.998, 7.642], [1.353, 0.733, 11.391], [5.876, 7.023, 9.58], [4.761, 2.881, 10.559], [2.43, 1.911, 5.897], [1.884, 10.072, 10.338], [8.852, 4.038, 15.236], [3.077, 0.448, 9.719], [4.439, 0.126, 7.741], [2.111, 2.073, 11.951], [9.932, 1.533, 7.396], [6.934, 4.723, 11.244], [6.038, 2.707, 13.12], [6.977, 8.94, 10.988], [4.771, 2.489, 8.919], [3.019, 2.26, 17.3], [2.489, 8.775, 11.028], [3.667, 1.329, 8.542], [3.175, 6.508, 9.719], [2.744, 3.464, 5.469], [8.448, 7.494, 6.695], [2.431, 5.2, 14.756], [10.924, -0.062, 18.992], [3.612, 7.319, 6.425], [0.841, 10.278, 16.003], [7.721, 10.218, 5.956], [0.664, 5.128, 5.776], [2.115, 6.365, 8.474], [6.062, 6.389, 8.164], [5.556, 1.973, 11.68], [2.249, 4.91, 6.017], [8.604, 1.15, 8.25], [9.87, 1.815, 5.792], [2.613, 1.921, 13.468], [9.44, 8.368, 10.498], [2.329, 6.47, 12.237], [9.361, 3.34, 5.455], [0.924, 1.578, 5.328], [7.606, 2.42, 8.065], [9.434, 7.773, 7.973], [8.337, 8.736, 5.654], [10.397, 8.104, 9.207], [4.711, 6.505, 7.303], [3.186, 2.791, 10.966], [7.852, 10.403, 7.569], [6.384, 1.802, 14.4], [9.651, 4.77, 6.199], [9.295, 4.494, 7.771], [0.723, 6.703, 9.253], [6.132, 10.405, 5.611], [3.072, 6.178, 5.369], [8.039, 4.302, 10.106], [4.128, 8.732, 5.839], [7.008, 7.414, 7.389], [8.808, 6.131, 5.864], [6.715, 4.896, 8.153], [2.352, 7.602, 7.435], [2.798, 0.753, 17.822], [8.712, 0.802, 5.213], [0.819, 9.48, 9.226], [2.51, 1.845, 7.524], [8.682, 0.376, 9.742], [4.682, 7.64, 11.703], [1.02, 3.302, 12.12], [9.455, 1.499, 24.498], [6.559, 5.228, 19.304], [6.313, 8.554, 19.006], [10.207, 8.462, 20.82], [4.559, 4.776, 16.148], [9.425, 3.25, 22.543], [1.829, 2.686, 16.262], [3.058, 3.376, 18.482], [1.77, 8.485, 24.571], [6.781, 1.511, 17.173], [10.765, 4.986, 20.838], [9.513, 3.002, 14.106], [5.579, 4.987, 23.028], [9.458, 8.491, 24.507], [9.422, 10.238, 22.551], [5.342, 4.955, 20.912], [6.699, 3.24, 22.731], [4.209, 1.491, 24.51], [9.428, 6.749, 22.542], [10.538, 1.49, 21.022], [1.455, 6.743, 22.742], [1.447, 4.917, 18.985], [5.589, 1.779, 20.829], [2.878, 5.159, 20.328], [4.211, 8.482, 24.498], [8.169, 6.74, 24.124], [2.914, 1.586, 20.496], [10.835, 4.995, 23.029], [7.033, 8.581, 17.082], [8.705, 3.113, 16.55], [8.164, 3.245, 24.124], [4.176, 6.72, 22.55], [9.477, 6.602, 20.36], [4.127, 3.185, 20.378], [10.835, 8.49, 23.04], [4.17, 10.244, 22.553], [4.17, 3.231, 22.544], [4.209, 4.978, 24.504], [10.836, 1.492, 23.036], [1.768, 1.493, 24.566], [1.766, 4.993, 24.562], [8.166, 10.242, 24.132], [2.379, -0.039, 19.594], [4.434, 7.537, 15.953], [1.447, 3.242, 22.745], [2.92, 10.238, 24.141], [7.02, 8.488, 24.555], [1.448, 10.24, 22.758], [9.587, 3.2, 20.407], [6.404, 3.382, 16.478], [7.014, 4.991, 24.553], [5.179, 6.753, 18.868], [9.456, 4.999, 24.494], [3.261, 3.333, 14.709], [6.568, 1.236, 19.161], [8.556, 1.765, 19.423], [8.251, 4.755, 20.3], [2.918, 6.734, 24.134], [3.947, 6.981, 20.484], [6.787, 9.275, 14.124], [5.578, 1.492, 23.033], [1.067, 9.082, 13.44], [7.016, 1.498, 24.557], [10.799, 3.29, 18.787], [5.496, 8.269, 20.909], [5.587, 8.486, 23.031], [9.5, -0.167, 20.421], [6.694, 10.241, 22.747], [10.424, 6.308, 18.608], [2.919, 3.238, 24.132], [6.701, 6.737, 22.733], [7.64, 9.951, 19.755], [5.657, -0.163, 15.998], [9.149, 2.299, 11.236], [2.57, 6.076, 17.655], [1.874, 9.319, 14.975], [7.307, 4.387, 14.951], [1.833, 7.586, 15.537], [6.988, 6.277, 11.72], [8.486, 9.563, 14.068], [3.504, 9.966, 14.913], [4.324, 2.29, 16.259], [9.59, 5.196, 12.16], [7.264, 3.694, 12.484], [8.817, 0.257, 15.261], [8.61, 6.85, 16.894], [10.273, 1.542, 17.188], [7.14, 5.112, 17.404], [9.711, 3.445, 12.333], [0.598, 6.559, 13.605], [9.227, 8.037, 14.629], [3.422, 6.17, 16.102], [8.855, 10.122, 12.326], [7.831, 7.076, 19.291], [2.839, 8.54, 19.98], [5.779, 3.332, 18.769], [9.785, 5.343, 15.361], [5.296, 10.238, 18.525]]}, "notes_on_the_results": {"known_limit": "Where our DFT code holds a lanthanide's 4f shell in the core, it uses pslibrary's PAW files with an added f projector. That projector was set by agreement with VASP, so a repeat in VASP isn't wholly independent. "}, "run_times": ["melt and quench of 2 cells with the learned potential PET-MAD, 64 runs (170 atoms): 4,188 to 8,327 s each on 4 vCPUs (AMD EPYC).", "r²SCAN relaxation in our DFT code, 128 runs (170 atoms): 178 to 1,289 s each on 16 vCPUs (AMD EPYC, Intel Xeon).", "HSE06 single point in our DFT code, 4 runs (170 atoms): 519 to 1,327 s each on 16 vCPUs (AMD EPYC, Intel Xeon)."]}